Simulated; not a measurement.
{"formula": "Y2ScAlO6", "space_group": "P2_1/c", "property": "phonon spectrum", "method": {"name": "harmonic phonons by finite displacements in r²SCAN", "program": "The DFT code for the forces and phonopy 4.13 for the interpolation, with our own scripts for the force constants and sums", "known_error": "In our tests of r²SCAN on insulators without moments, the highest optical frequency at Γ, without any longitudinal shift, was typically 1.3% from the measured one (91 crystals) and the entropy at 298 K 1.2% (62), with nine in ten within about 6 and 4%, but one soft polar mode was 30% too low."}, "notes": ["The force constants are from frozen waves at 8 distinct wavevectors, on a superlattice that is at least 10 Å across.", "The LO–TO splitting is from Born charges and ε∞ found by perturbation theory with r²SCAN.", "The optical frequencies at Γ are without the shift of the longitudinal modes.", "The sums over the modes are given whether or not the crystal survives to each temperature, and leave out anharmonicity and thermal expansion.", "An instability between the calculated wavevectors could be missed, as could a weak one to a uniform strain.", "The Debye temperature is that of a Debye spectrum with the same mean frequency, and can lie far from the usual one, which rests on the sound waves.", "The dispersion's lines are in the reciprocal axes of the conventional cell, and run from Γ up to the wave that doubles the primitive cell. A point with * is interpolated, which is least sure for the lowest branches, and can make a real mode imaginary. At ζ = 0 the longitudinal modes have their shift for that direction.", "Wavevectors q are in the reciprocal axes of the conventional cell.", "The remaining notes are on the crystal's structure and ground state.", "The gap in r²SCAN is typically 20 to 30% too narrow, by our tests."], "structure": {"cell": {"a": 5.293, "b": 5.548, "c": 9.266, "beta": 124.55}, "sites": [["Y", "4e", 0.2666, 0.062, 0.7498], ["Sc", "2a", 0, 0, 0], ["Al", "2d", 0.5, 0, 0.5], ["O", "4e", 0.1537, 0.039, 0.2617], ["O", "4e", 0.2624, 0.6884, 0.0544], ["O", "4e", 0.3736, 0.2083, 0.0584]], "relaxed_in": "r²SCAN", "starting_structure": "a calculated one from the Alexandria database"}, "values": {"has_imaginary_modes": false, "highest_frequency_cm-1": 721, "optical_frequencies_at_gamma_cm-1": [117, 142, 148, 153, 154, 168, 176, 178, 186, 202, 212, 213, 229, 243, 257, 270, 274, 299, 305, 309, 323, 331, 333, 335, 358, 359, 363, 366, 376, 392, 392, 393, 406, 426, 433, 442, 452, 463, 471, 472, 474, 493, 503, 507, 517, 518, 526, 557, 563, 567, 571, 577, 599, 619, 647, 679, 696], "highest_longitudinal_frequency_at_gamma_cm-1": 721, "frequencies_at_zone_boundary_cm-1": {"q = (0, 0, 1/2)": [90, 90, 101, 101, 130, 130, 151, 151, 171, 171, 184, 184, 203, 203, 230, 230, 258, 258, 271, 271, 298, 298, 323, 323, 326, 326, 355, 355, 361, 361, 373, 373, 402, 402, 409, 409, 430, 430, 448, 448, 471, 471, 488, 488, 505, 505, 510, 510, 534, 534, 568, 568, 579, 579, 583, 583, 689, 689, 693, 693], "q = (0, 1/2, 1/2)": [98, 98, 113, 113, 126, 126, 142, 142, 157, 157, 186, 186, 233, 233, 244, 244, 264, 264, 279, 279, 296, 296, 313, 313, 324, 324, 350, 350, 362, 362, 374, 374, 402, 402, 424, 424, 435, 435, 453, 453, 456, 456, 479, 479, 489, 489, 503, 503, 557, 557, 559, 559, 567, 567, 590, 590, 699, 699, 703, 703], "q = (1/2, 1/2, 1/2)": [102, 102, 105, 105, 132, 132, 145, 145, 149, 149, 208, 208, 213, 213, 247, 247, 262, 262, 271, 271, 287, 287, 302, 302, 314, 314, 350, 350, 353, 353, 376, 376, 404, 404, 413, 413, 429, 429, 432, 432, 477, 477, 480, 480, 495, 495, 530, 530, 553, 553, 572, 572, 578, 578, 632, 632, 653, 653, 680, 680], "q = (1/2, 0, 0)": [103, 105, 121, 123, 131, 136, 137, 144, 152, 153, 158, 173, 221, 222, 234, 239, 269, 271, 279, 285, 291, 302, 307, 316, 320, 324, 350, 352, 358, 361, 368, 380, 393, 413, 414, 423, 429, 430, 438, 449, 454, 454, 460, 468, 483, 492, 492, 509, 540, 559, 560, 566, 572, 583, 600, 616, 693, 695, 702, 704], "q = (0, 1/2, 0)": [109, 109, 119, 119, 136, 136, 146, 146, 165, 165, 173, 173, 199, 199, 254, 254, 261, 261, 280, 280, 302, 302, 305, 305, 330, 330, 344, 344, 349, 349, 386, 386, 388, 388, 431, 431, 444, 444, 454, 454, 459, 459, 474, 474, 496, 496, 503, 503, 550, 550, 570, 570, 581, 581, 588, 588, 686, 686, 700, 700], "q = (1/2, 0, 1/2)": [112, 112, 118, 118, 124, 124, 133, 133, 158, 158, 191, 191, 205, 205, 237, 237, 267, 267, 284, 284, 284, 284, 307, 307, 324, 324, 352, 352, 368, 368, 379, 379, 394, 394, 416, 416, 429, 429, 446, 446, 456, 456, 475, 475, 486, 486, 496, 496, 552, 552, 556, 556, 596, 596, 604, 604, 691, 691, 696, 696], "q = (1/2, 1/2, 0)": [114, 114, 120, 120, 123, 123, 135, 135, 160, 160, 181, 181, 242, 242, 256, 256, 264, 264, 270, 270, 276, 276, 287, 287, 335, 335, 338, 338, 354, 354, 378, 378, 413, 413, 421, 421, 426, 426, 444, 444, 455, 455, 477, 477, 487, 487, 534, 534, 548, 548, 560, 560, 599, 599, 605, 605, 672, 672, 684, 684]}, "dispersion_cm-1": {"(ζ, 0, 0)": {"ζ = 0": [0, 0, 0, 117, 142, 148, 153, 155, 168, 176, 186, 188, 202, 213, 229, 243, 254, 257, 270, 274, 299, 305, 309, 323, 333, 335, 348, 358, 363, 366, 367, 391, 392, 393, 403, 406, 426, 435, 442, 463, 471, 472, 474, 493, 503, 507, 517, 518, 526, 557, 562, 567, 568, 577, 584, 619, 647, 679, 696, 716], "ζ = 1/4*": [79, 82, 108, 128, 129, 131, 135, 155, 162, 167, 174, 195, 207, 230, 231, 232, 243, 254, 260, 282, 295, 302, 307, 323, 326, 341, 347, 354, 367, 375, 377, 383, 383, 406, 408, 421, 425, 428, 441, 445, 454, 469, 479, 480, 490, 495, 503, 507, 538, 558, 563, 571, 571, 580, 589, 612, 680, 686, 698, 707], "ζ = 1/2": [103, 105, 121, 123, 131, 136, 137, 144, 152, 153, 158, 173, 221, 222, 234, 239, 269, 271, 279, 285, 291, 302, 307, 316, 320, 324, 350, 352, 358, 361, 368, 380, 393, 413, 414, 423, 429, 430, 438, 449, 454, 454, 460, 468, 483, 492, 492, 509, 540, 559, 560, 566, 572, 583, 600, 616, 693, 695, 702, 704]}, "(0, ζ, 0)": {"ζ = 0": [0, 0, 0, 117, 143, 148, 153, 154, 168, 176, 178, 186, 202, 212, 213, 229, 257, 262, 274, 282, 303, 305, 309, 323, 331, 333, 349, 358, 359, 363, 376, 377, 392, 392, 398, 426, 429, 433, 452, 463, 471, 472, 474, 491, 493, 507, 517, 518, 526, 557, 560, 563, 571, 573, 599, 618, 647, 679, 696, 721], "ζ = 1/4*": [62, 74, 108, 123, 133, 143, 148, 152, 162, 169, 174, 189, 193, 205, 230, 241, 254, 267, 272, 276, 301, 306, 309, 324, 324, 332, 341, 352, 359, 361, 377, 384, 388, 401, 412, 422, 430, 437, 454, 458, 460, 471, 483, 485, 492, 496, 509, 519, 537, 544, 568, 568, 572, 581, 591, 608, 663, 686, 696, 715], "ζ = 1/2": [109, 109, 119, 119, 136, 136, 146, 146, 165, 165, 173, 173, 199, 199, 254, 254, 261, 261, 280, 280, 302, 302, 305, 305, 330, 330, 344, 344, 349, 349, 386, 386, 388, 388, 431, 431, 444, 444, 454, 454, 459, 459, 474, 474, 496, 496, 503, 503, 550, 550, 570, 570, 581, 581, 588, 588, 686, 686, 700, 700]}, "(0, 0, ζ)": {"ζ = 0": [0, 0, 0, 117, 142, 148, 153, 154, 168, 176, 186, 202, 212, 213, 219, 242, 243, 257, 270, 274, 299, 305, 309, 323, 331, 335, 347, 358, 363, 366, 371, 377, 392, 393, 406, 417, 426, 442, 449, 463, 470, 471, 474, 493, 503, 507, 509, 517, 526, 548, 557, 566, 567, 577, 597, 619, 647, 679, 696, 707], "ζ = 1/4*": [48, 54, 80, 115, 135, 135, 150, 158, 166, 169, 186, 201, 205, 209, 223, 240, 251, 255, 271, 274, 295, 306, 312, 323, 330, 341, 341, 356, 356, 371, 373, 378, 389, 401, 411, 415, 421, 442, 443, 459, 466, 473, 476, 499, 502, 506, 510, 518, 520, 549, 557, 568, 570, 576, 593, 602, 665, 685, 696, 703], "ζ = 1/2": [90, 90, 101, 101, 130, 130, 151, 151, 171, 171, 184, 184, 203, 203, 230, 230, 258, 258, 271, 271, 298, 298, 323, 323, 326, 326, 355, 355, 361, 361, 373, 373, 402, 402, 409, 409, 430, 430, 448, 448, 471, 471, 488, 488, 505, 505, 510, 510, 534, 534, 568, 568, 579, 579, 583, 583, 689, 689, 693, 693]}}, "density_of_states": {"bin_width_cm-1": 40, "percent_of_modes": [0, 1, 5, 9, 5, 5, 8, 7, 8, 7, 8, 9, 7, 4, 8, 2, 1, 5]}, "mean_frequency_cm-1": 372, "mean_frequency_by_element_cm-1": {"Y": 183, "Sc": 320, "Al": 408, "O": 437}, "debye_temperature_of_the_mean_frequency_K": 713, "widest_gap_cm-1": 15, "branch_groups": [{"branches": 56, "range_cm-1": [0, 632], "kinetic_energy_percent": {"O": 58, "Y": 21, "Sc": 10, "Al": 10}}, {"branches": 4, "range_cm-1": [647, 721], "kinetic_energy_percent": {"O": 88}}], "zero_point_energy_meV_per_atom": 69.1, "vibrational_free_energy_meV_per_atom": {"50 K": 69, "100 K": 68, "200 K": 61, "298 K": 47, "600 K": -32, "1000 K": -191}, "vibrational_entropy_J_per_K_mol_atoms": {"50 K": 0.7, "100 K": 3.3, "200 K": 10.4, "298 K": 17.1, "600 K": 32.0, "1000 K": 44.1}, "isochoric_heat_capacity_J_per_K_mol_atoms": {"50 K": 1.8, "100 K": 6.4, "200 K": 14.4, "298 K": 18.8, "600 K": 23.1, "1000 K": 24.2}, "isochoric_specific_heat_at_298_K_J_per_g_K": 0.545, "mean_on_site_force_constant_N_per_m": {"Y": 227, "Sc": 311, "Al": 289, "O": 200}, "rms_displacement_along_one_axis_at_298_K_Å": {"Y": 0.065, "Sc": 0.059, "Al": 0.059, "O": 0.072}, "rms_displacement_along_one_axis_at_0_K_Å": {"Y": 0.035, "Sc": 0.038, "Al": 0.042, "O": 0.053}, "rms_displacement_by_axis_at_298_K_Å": {"Y": {"a": 0.066, "b": 0.061, "c": 0.067}, "Sc": {"a": 0.059, "b": 0.059, "c": 0.059}, "Al": {"a": 0.059, "b": 0.059, "c": 0.057}, "O": {"a": 0.072, "b": 0.07, "c": 0.072}}}, "ground_state": {"method": "r²SCAN", "program": "dft", "energy_above_hull_meV_per_atom": 31, "magnetic_order": "none"}, "notes_on_the_results": {"notes": ["The zone's boundary is listed only where a wave doubles the cell. The softest mode there has 60% of its kinetic energy on Y, 23% on O and 13% on Sc, and moves the atoms mostly along a."]}, "run_times": {"this_property": ["r²SCAN single point, 37 runs (20 atoms, 64 k-points): 14 to 24 s each on 4 vCPUs (AMD EPYC), summing to 12 min.", "r²SCAN single point, 108 runs (40 atoms, 32 k-points): 9 to 26 s each on 16 vCPUs (AMD EPYC), summing to 29 min.", "r²SCAN DFPT permittivity and Born charges with their ground state (20 atoms, 48 k-points, further k-points of its own for the field's response): 13 s on 16 vCPUs (AMD EPYC).", "phonopy, phonon spectrum and thermal properties from given force constants (20 atoms): 13 s on 4 vCPUs (Intel Xeon).", "phonopy, phonon density of states from given force constants (20 atoms): 5 s on 4 vCPUs (Intel Xeon).", "phonopy, phonon dispersion from given force constants (20 atoms): 2 s on 4 vCPUs (Intel Xeon).", "Together these used 8.7 vCPU-hours."]}}